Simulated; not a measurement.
{"title": "Si in place of P, by its depth in GaP(110)", "sort": "surface segregation", "process": "epitaxy on GaP from the vapour, or its doping, pretreatment or contamination", "equation": "Si (deep) + P (shallow) → Si (shallow) + P (deep)", "surface": "GaP(110): unreconstructed, and the face of cleavage rather than the usual one of growth. It is clean.", "series": [{"series": "surface segregation, as its sublattice changes (dopant: Si; crystal: GaP; face: (110); cover: none)", "what_changes": "its sublattice", "here": "anion sites"}, {"series": "surface segregation, as the dopant changes (its sublattice: anion sites; crystal: GaP; face: (110); cover: none)", "what_changes": "the dopant", "here": "Si"}, {"series": "surface segregation, as the crystal changes (dopant: Si; its sublattice: anion sites; face: (110); cover: none)", "what_changes": "the crystal", "here": "GaP"}], "method": {"slab": "The slab has 9 atomic layers, and was built at the bulk's r²SCAN+rVV10 lattice constants. Its lowest layer is held, as is the underside's ending of H. The top's reconstruction and cover were chosen, and weren't tested against others. The dopant was relaxed from the lattice's sites, and from those with four neighbours in the lattice also with one bond stretched. No other form, such as an interstitial, was searched for. For this record DFT relaxed all but the 24 held atoms of the slab's 120 (Ga₅₄SiP₅₃H₁₂), in a periodic cell of 11.53 by 10.87 Å at 90° (1.25 nm²) that is 30 Å high.", "dft": "Plane-wave PAW DFT in our DFT code, with a cutoff of 510 eV (around which the plane waves fade out), a 2×2 mesh of k-points shifted from Γ by 0.5 and 0.5 of a step, Gaussian smearing of 0.02 eV and a dipole correction. Structures were converged on r²SCAN+rVV10's own forces, to 0.03 eV/Å unless a doubt says otherwise, by our optimiser, in which a learned potential only chooses the next point. Each energy is then a single point with a search for lower electronic states, magnetic ones included. The values in HSE06-D3(BJ), rev-vdW-DF2, RPBE and ωB97M-V are such single points on r²SCAN+rVV10's structures, and not those methods' own minima or saddles. RPBE has no dispersion term, so can put a state that dispersion binds, as it does a large adsorbed molecule, far too high.", "search": "Each slab was relaxed by DFT from the built lattice, with no search for rebuilt forms, so a lower form may exist."}, "known_errors": ["This sort of step missed our check against measurements. Against 6 measured segregation enthalpies on Si(001) and Ge(001), r²SCAN+rVV10 was off by 0.29 eV on average (53% of their mean size), and too low in 4. On the same structures the error was 0.30 eV (53%) in HSE06-D3(BJ), 0.26 eV (47%) in rev-vdW-DF2, 0.28 eV (51%) in RPBE. Of 9 differences over 0.3 eV between those cases, r²SCAN+rVV10 had the right sign in 8, and was off by 0.39 eV (72%) on average. The references are all one laboratory's, from growth that may not have reached equilibrium, and no compound was checked.", "On our structures, mostly of non-metals, VASP's single points repeated 133 of r²SCAN+rVV10's barriers to 0.008 eV on average (1% of their mean size), and 159 reaction energies to 0.012 eV (1%). A finer k-mesh moved such values by under 0.01 eV on average (under 1%), and by 0.17 eV at most.", "Segregation energies can depend more on the k-mesh than that average, where the dopant gives a carrier. A dopant can also give its carrier to the surface's own states, and its energy then needn't have levelled off by the deep reference's layer.", "Energies are electronic ones, extrapolated to no smearing, with no zero-point, thermal or entropy terms and no spin–orbit coupling. They hold for this slab and coverage, and the slab's size wasn't varied for this case."], "values": [{"quantity": "segregation energy to the top atomic layer", "definition": "The neutral slab's energy with the Si atom there, less that with it in the sixth atomic layer, so it's negative where the shallower site is favoured. There is one Si atom to 125 Å² of the face, so neither state is the dilute bulk's.", "eV": {"r²SCAN+rVV10": -0.41, "HSE06-D3(BJ)": -0.73, "rev-vdW-DF2": -0.17, "RPBE": -0.19}, "agreement": "The slab's 3 methods with dispersion agree on the sign, and span 0.56 eV, or 137% of r²SCAN+rVV10's value. RPBE, without dispersion, has the same sign as r²SCAN+rVV10."}, {"quantity": "segregation energy to the second atomic layer", "definition": "As for the value before, at this site.", "eV": {"r²SCAN+rVV10": -0.16, "HSE06-D3(BJ)": -0.25, "rev-vdW-DF2": -0.1, "RPBE": -0.08}, "agreement": "The slab's 3 methods with dispersion agree on the sign, and span 0.15 eV, or 94% of r²SCAN+rVV10's value. RPBE, without dispersion, has the same sign as r²SCAN+rVV10."}, {"quantity": "segregation energy to the third atomic layer", "definition": "As for the value before, at this site.", "eV": {"r²SCAN+rVV10": -0.08, "HSE06-D3(BJ)": -0.16, "rev-vdW-DF2": -0.03, "RPBE": -0.01}, "agreement": "The slab's 3 methods with dispersion agree on the sign, and span 0.13 eV."}, {"quantity": "segregation energy to the fourth atomic layer", "definition": "As for the value before, at this site.", "eV": {"r²SCAN+rVV10": -0.06, "HSE06-D3(BJ)": -0.07, "rev-vdW-DF2": -0.04, "RPBE": -0.03}, "agreement": "The slab's 3 methods with dispersion agree on the sign, and span 0.03 eV."}], "notes": ["HSE06-D3(BJ)'s values are less sure, since the program warned of the state “Si in the fourth atomic layer” and the state “Si in the sixth atomic layer” (gap may close)."], "states": {"about": "All of these are r²SCAN+rVV10's, unless a key names another method. An atom's number is its place in the cell, and a bonded neighbour is any atom within about 1.3 times the sum of the covalent radii, which at a saddle can be a mere contact. Atoms' moments are Hirshfeld's. A slab's gap and edges are those of the whole thin slab at its k-points, surface states and underside included, so they aren't the material's own. Those points omit Γ, so they can overstate even the slab's gap, and serve only to compare states. The dipole is the whole cell's, and is positive where its positive end is on top.", "each": [{"state": "Si in the top atomic layer", "formula": "Ga₅₄SiP₅₃H₁₂", "forms_relaxed_by_dft": 1, "bonded_neighbours_Å": {"Si2": "Ga4 2.34, Ga5 2.34, Ga14 2.43"}, "bader_charges_e": {"Si2": -0.19}, "moments_muB": {"cell": 1.0, "Si2": 0.65}, "gap_eV": {"r²SCAN+rVV10": 1.27, "HSE06-D3(BJ)": 1.66}, "band_edges_from_the_vacuum_eV": {"r²SCAN+rVV10": {"highest_filled": -5.55, "lowest_empty": -4.27}, "HSE06-D3(BJ)": {"highest_filled": -5.74, "lowest_empty": -4.08}}, "dipole_e_Å": -0.2, "positions_Å": "Si2 3.84 1.36 22.82; Ga4 1.78 2.35 22.33; Ga5 5.91 2.35 22.33; Ga14 3.84 -0.04 20.83"}, {"state": "Si in the second atomic layer", "formula": "Ga₅₄SiP₅₃H₁₂", "forms_relaxed_by_dft": 2, "bonded_neighbours_Å": {"Si17": "Ga21 2.36, Ga20 2.36, Ga5 2.37, Ga29 2.38"}, "bader_charges_e": {"Si17": -0.17}, "moments_muB": {"cell": 1.0, "P3": 0.15, "P2": 0.13, "Si17": 0.13}, "gap_eV": {"r²SCAN+rVV10": 0.15, "HSE06-D3(BJ)": 0.39}, "band_edges_from_the_vacuum_eV": {"r²SCAN+rVV10": {"highest_filled": -5.62, "lowest_empty": -5.46}, "HSE06-D3(BJ)": {"highest_filled": -5.8, "lowest_empty": -5.41}}, "dipole_e_Å": -0.28, "positions_Å": "Ga5 5.75 2.29 22.29; Si17 5.77 4.08 20.73; Ga20 3.83 5.42 20.88; Ga21 7.70 5.42 20.88; Ga29 5.77 2.65 18.83"}, {"state": "Si in the third atomic layer", "formula": "Ga₅₄SiP₅₃H₁₂", "forms_relaxed_by_dft": 2, "bonded_neighbours_Å": {"Si26": "Ga38 2.35, Ga28 2.36, Ga29 2.36, Ga14 2.43"}, "bader_charges_e": {"Si26": -0.2}, "moments_muB": {"cell": 1.0, "Si26": 0.14}, "gap_eV": {"r²SCAN+rVV10": 0.13, "HSE06-D3(BJ)": 0.34}, "band_edges_from_the_vacuum_eV": {"r²SCAN+rVV10": {"highest_filled": -5.54, "lowest_empty": -5.41}, "HSE06-D3(BJ)": {"highest_filled": -5.73, "lowest_empty": -5.4}}, "dipole_e_Å": -0.24, "positions_Å": "Ga14 3.84 -0.02 20.87; Si26 3.84 1.30 18.83; Ga28 1.91 2.66 18.82; Ga29 5.78 2.66 18.82; Ga38 3.84 -0.06 16.91"}, {"state": "Si in the fourth atomic layer", "formula": "Ga₅₄SiP₅₃H₁₂", "forms_relaxed_by_dft": 2, "bonded_neighbours_Å": {"Si41": "Ga53 2.34, Ga45 2.36, Ga44 2.36, Ga29 2.37"}, "bader_charges_e": {"Si41": -0.17}, "moments_muB": {"cell": 0.98}, "gap_eV": {"r²SCAN+rVV10": 0.07, "HSE06-D3(BJ)": 0.17}, "band_edges_from_the_vacuum_eV": {"HSE06-D3(BJ)": {"highest_filled": -5.76, "lowest_empty": -5.59}}, "dipole_e_Å": -0.25, "positions_Å": "Ga29 5.77 2.68 18.83; Si41 5.77 4.02 16.88; Ga44 3.84 5.39 16.92; Ga45 7.69 5.39 16.92; Ga53 5.77 2.66 14.98"}, {"state": "Si in the sixth atomic layer", "formula": "Ga₅₄SiP₅₃H₁₂", "forms_relaxed_by_dft": 2, "bonded_neighbours_Å": {"Si65": "Ga77 2.34, Ga53 2.36, Ga69 2.36, Ga68 2.36"}, "bader_charges_e": {"Si65": -0.17}, "moments_muB": {"cell": 0.98}, "gap_eV": {"r²SCAN+rVV10": 0.06, "HSE06-D3(BJ)": 0.17}, "band_edges_from_the_vacuum_eV": {"HSE06-D3(BJ)": {"highest_filled": -5.75, "lowest_empty": -5.58}}, "dipole_e_Å": -0.17, "positions_Å": "Ga53 5.77 2.68 15.00; Si65 5.77 4.01 13.06; Ga68 3.84 5.38 13.05; Ga69 7.69 5.38 13.05; Ga77 5.77 2.66 11.15"}]}, "run_times": ["r²SCAN+rVV10 relaxation in our DFT code, with the learned potential PET-MAD choosing the steps, 9 runs (120 atoms): 497 to 3,309 s each on 16 vCPUs (AMD EPYC, Intel Xeon).", "r²SCAN+rVV10 single point in our DFT code, with a search for lower electronic states, 9 runs (120 atoms): 187 to 769 s each on 16 vCPUs (AMD EPYC, AMD EPYC 9755, Intel Xeon).", "rev-vdW-DF2 single point in our DFT code, with a search for lower electronic states, 5 runs (120 atoms): 211 to 368 s each on 16 vCPUs (AMD EPYC, Intel Xeon).", "RPBE single point in our DFT code, with a search for lower electronic states, 5 runs (120 atoms): 148 to 324 s each on 16 vCPUs (AMD EPYC, Intel Xeon).", "HSE06-D3(BJ) single point in our DFT code, with a search for lower electronic states, 5 runs (120 atoms): 25 to 35 s each on one H100.", "ωB97M-V single point in our DFT code, with a search for lower electronic states (120 atoms): 81 s on one H100."]}